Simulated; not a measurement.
{"formula": "OsOBr2", "space_group": "Immm", "property": "orbital make-up of the electronic states", "method": {"name": "r²SCAN+rVV10, with Löwdin's projections of the states", "program": "our DFT code", "known_error": "In our tests on 61 crystals, our DFT code and VASP agreed within 0.05 eV on a centre and 1 point on a share nine times in ten, but another choice of orbitals often changes a share by 10 to 60% of itself, and typically moves a centre by 0.1 eV, or by 0.3 for an early metal's d and 0.7 for a metal's p."}, "notes": ["Our DFT code projects the states on free atoms' orbitals, made orthogonal by Löwdin's method, and our own script averages over energy, so counts and shares are approximate.", "The values leave out spin–orbit coupling.", "The remaining notes are on the crystal's structure and ground state.", "Without a U, the gap in r²SCAN+rVV10 of a compound with moments on an open d shell can be several times too narrow.", "r²SCAN+rVV10 can choose the wrong magnetic order, or give one to a crystal that really has none."], "caution": "The crystal's structure or ground state is in some doubt; see the notes after the results.", "values": {"filled_shells": null, "shares_of_the_band_edges_percent": null}, "structure": {"cell": {"a": 3.701, "b": 3.767, "c": 11.91}, "sites": [["Os", "2a", 0, 0, 0], ["O", "2b", 0, 0.5, 0.5], ["Br", "4j", 0.5, 0, 0.3577]], "relaxed_in": "r²SCAN+rVV10", "starting_structure": "a calculated one from the Open Quantum Materials Database"}, "ground_state": {"method": "r²SCAN+rVV10", "program": "our DFT code", "energy_above_hull_meV_per_atom": 0, "magnetic_order": "antiferromagnetic"}, "notes_on_the_results": {"notes": ["A run for this analysis departs from the ground state's: the gap between the same k-points is 0.70 eV in place of 0.49. So one of the two isn't converged, or they are in different states. For that reason its figures, which follow, don't count as the crystal's values. Filled states per atom, of the shells that this analysis covers, with their centre, and in brackets their mean energies around the 10% and the 90% mark: Os 5d, 6.1 electrons at −3.50 eV (−6.91 to −0.63); O 2p, 4.8 electrons at −5.45 eV (−8.39 to −2.00); Br 4p, 5.2 electrons at −3.96 eV (−6.21 to −1.85). Energies are from the valence-band top, and states are counted down to −12 eV. A shell may have gaps between its marks, and a little weight in a distant band can pull either one far out.", "A run for this analysis departs from the ground state's: the gap between the same k-points is 0.70 eV in place of 0.49. So one of the two isn't converged, or they are in different states. For that reason its figures, which follow, don't count as the crystal's values. States within 0.3 eV of the valence-band top: 58% Os 5d, 27% O 2p and 13% Br 4p. The highest filled state itself is 58% Os 5d, 28% O 2p, 11% Br 4p and 3% in other orbitals. States within 0.3 eV of the conduction-band bottom: 64% Os 5d, 28% O 2p, 6% Br 4p and 3% in other orbitals. The lowest empty state itself is 66% Os 5d, 31% O 2p and 1% Br 4p. The analysis covers only Os 5d, O 2p and Br 4p, so any other shell, such as the s of Os, counts among the other orbitals, however large its part.", "The remaining notes are on the crystal's structure and ground state.", "The crystal's relaxation began in space group C2/m with 4 atoms in the primitive cell, and ended within 0.03 Å of the higher symmetry of space group Immm.", "The ground state leaves out spin–orbit coupling, which is strong on Os, and can change or remove the moments, and with them the order and any gap.", "By the formula's charges, its Os has four 5d electrons, and in an octahedron spin–orbit coupling usually leaves such an ion with no moment (J = 0). So the real crystal may well have no moments on Os, and no order of them. In our tests K₂OsBr₆ and Ba₂YIrO₆ kept their moments even with the coupling, though both are really non-magnetic (Warzanowski et al., doi:10.1103/PhysRevB.108.125120, 2023; and Hammerath et al., arXiv:1707.06027, 2017)."]}, "run_times": {"this_property": ["Our DFT code, r²SCAN+rVV10 single point with density of states, 2 runs (8 atoms, 2,048-point k-mesh for the density of states, spin-polarised): 42 s (256 k-points) and 88 s (864 k-points) on 16 vCPUs."]}}